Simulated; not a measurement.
{"formula": "Y3Sc2Ge3", "space_group": "P6_3/mcm", "property": "orbital make-up of the electronic states", "method": {"name": "r²SCAN, with Löwdin's projections of the states", "program": "our DFT code", "known_error": "In our tests on 61 crystals, our DFT code and VASP agreed within 0.05 eV on a centre and 1 point on a share nine times in ten, but another choice of orbitals often changes a share by 10 to 60% of itself, and typically moves a centre by 0.1 eV, or by 0.3 for an early metal's d and 0.7 for a metal's p."}, "notes": ["Our DFT code projects the states on free atoms' orbitals, made orthogonal by Löwdin's method, and our own script averages over energy, so counts and shares are approximate.", "A shell's centre is the mean energy of the middle 80% of its filled states, over all its element's atoms, and its marks are the means around their 10% and 90% points. Its count includes its share of the bonds, so a formally empty shell has one too.", "Energies are from the Fermi level, and states are counted down to −17 eV. A shell may have gaps between its marks, so its centre is a mean and needn't be a level. Weight in a distant band can pull a mark far out, and the centre too.", "Densities of states are of both spins, and are converged to about 5%, except beside narrow peaks and in dips. Those at the Fermi level are averaged over about 0.1 eV, so beside a steep edge they take in its tail.", "The rest of the states lies in shells that aren't named, such as most elements' outer s, or in no orbital, as between the atoms. Most metals' empty p shells aren't projected on, so their neighbours' counts and shares take in part of that weight.", "The d shells of Y and Sc are wide enough to take in part of the neighbours' states, so their weight in the filled states and at the Fermi level can be too high."], "caution": "The crystal's structure or ground state is in some doubt; see the notes after the results.", "values": {"filled_shells": {"Y 4d": {"electrons_per_atom": 2.0, "centre_eV": -1.73, "lower_mark_eV": -6.2, "upper_mark_eV": -0.3}, "Sc 3d": {"electrons_per_atom": 1.8, "centre_eV": -1.75, "lower_mark_eV": -5.3, "upper_mark_eV": -0.2}, "Ge 4s": {"electrons_per_atom": 1.4, "centre_eV": -8.46, "lower_mark_eV": -9.2, "upper_mark_eV": -6.7}, "Ge 4p": {"electrons_per_atom": 3.3, "centre_eV": -2.27, "lower_mark_eV": -3.8, "upper_mark_eV": -1.1}}, "states_at_the_fermi_level_per_eV_per_atom": 0.48, "mean_states_per_eV_per_atom_in_ranges_from_the_fermi_level": {"−1.5 to 0 eV": 0.66, "−0.3 to 0 eV": 0.45, "0 to 0.3 eV": 0.67, "0 to 1.5 eV": 0.75}, "shares_at_the_fermi_level_percent": {"Sc 3d": 48, "Y 4d": 40, "Ge 4p": 5, "the rest": 6}, "states_at_the_fermi_level_per_eV_per_atom_of_its_element": {"Y 4d": 0.52, "Sc 3d": 0.92, "Ge 4s": 0.006, "Ge 4p": 0.066}}, "structure": {"cell": {"a": 8.33, "c": 6.119}, "sites": [["Y", "6g", 0.2465, 0, 0.25], ["Sc", "4d", "1/3", "2/3", 0], ["Ge", "6g", 0.603, 0, 0.25]], "relaxed_in": "r²SCAN", "starting_structure": "a calculated one, made by putting other elements into a structure from the Materials Project or the Crystallography Open Database and relaxing it with the learned potential PET-OMat"}, "ground_state": {"method": "r²SCAN", "program": "our DFT code", "energy_above_hull_meV_per_atom": 2, "magnetic_order": "ferromagnetic", "kind_of_order_is_decided_in_this_method": false}, "notes_on_the_results": {"notes": ["Within 1.5 eV of the Fermi level the density of states, per eV and atom and averaged over about 0.1 eV, is highest (1.11) at −1.10 eV. It stays above half of that from −1.53 to −0.88 eV, which reaches beyond those 1.5 eV. Within 1.5 eV of the Fermi level it is lowest (0.19) at −0.70 eV.", "The remaining notes are on the crystal's structure and ground state.", "The magnetic order is undecided, since the lowest states are too close to rank with confidence. DFT often gives a metal weak moments that the real one lacks, so this one's may not be real."]}, "run_times": {"this_property": ["Our DFT code, r²SCAN single point with density of states, 2 runs (16 atoms, 891-point k-mesh for the density of states, spin-polarised): 75 s (150 k-points) and 1.9 min (576 k-points) on 16 vCPUs (AMD EPYC)."]}}